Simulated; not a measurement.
{"formula": "W3MoTe2Se4S2", "space_group": "P3m1", "property": "a calculation that gave no result", "of": {"calculation": "an absorption spectrum", "settings": {"gap": "HSE06", "wavelength": 589, "thickness": 500}}, "method": {"name": "an absorption spectrum, for the crystal as relaxed in r²SCAN+rVV10", "program": "dft"}, "caution": "The crystal's structure or ground state is in some doubt; see the notes after the results.", "structure": {"cell": {"a": 3.32, "c": 26.539}, "sites": [["W", "1a", 0, 0, 0], ["W", "1a", 0, 0, 0.4995], ["W", "1b", "1/3", "2/3", 0.7611], ["Mo", "1b", "1/3", "2/3", 0.2387], ["Te", "1b", "1/3", "2/3", 0.4282], ["Te", "1b", "1/3", "2/3", 0.5707], ["Se", "1a", 0, 0, 0.1764], ["Se", "1a", 0, 0, 0.3009], ["Se", "1a", 0, 0, 0.6986], ["Se", "1a", 0, 0, 0.8236], ["S", "1b", "1/3", "2/3", 0.0571], ["S", "1b", "1/3", "2/3", 0.9429]], "relaxed_in": "r²SCAN+rVV10", "starting_structure": "a calculated one from the Alexandria database"}, "ground_state": {"method": "r²SCAN+rVV10", "program": "dft", "energy_above_hull_meV_per_atom": 66, "magnetic_order": "none"}, "notes_on_the_results": {"notes": ["The electrons settled in another state when the spectrum was calculated.", "The remaining notes are on the crystal's structure and ground state.", "The crystal's relaxation moved far from the starting structure.", "In r²SCAN+rVV10, a gap as narrow as this crystal's is often half the real one, or less.", "Spin–orbit coupling takes the ground state's density of states at the Fermi level from 0.00 to 0.03 per eV per atom."]}, "run_times": {"this_calculation": ["r²SCAN+rVV10 single point with independent-particle optics (12 atoms, 338 k-points, 151 bands, k·p interpolation between the k-points): 40 s on 16 vCPUs (AMD EPYC).", "r²SCAN+rVV10 single point with independent-particle optics (12 atoms, 338 k-points, 1 k-point for the optics, 36 empty bands): 30 s on 16 vCPUs (AMD EPYC).", "Together these used 19 vCPU-minutes."]}}